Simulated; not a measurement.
{"formula": "Sr2Ga3Al5", "space_group": "Ibam", "property": "plasma frequency and Fermi velocity", "method": {"name": "r²SCAN", "program": "The DFT code and BoltzTraP2 26.3.1", "known_error": "In our tests on 28 metals, its plasma frequencies missed the measured ones by 13% in the median and were mostly too high, most of all in the magnets Fe and FeSn, at 1.7 and 2.6 times the measured."}, "notes": ["BoltzTraP2 interpolated the bands from 13200 irreducible k-points. The sums over the Fermi surface are at 300 K, without spin–orbit coupling. The plasma frequency is Drude's, unscreened. All electrons are taken to have one mean free path λ, which isn't calculated. Correlations that make electrons heavier are left out."], "structure": {"cell": {"a": 10.963, "b": 12.51, "c": 6.245}, "sites": [["Sr", "8j", 0.2422, 0.1251, 0], ["Ga", "4a", 0, 0, 0.25], ["Ga", "8j", 0.1387, 0.3804, 0], ["Al", "4b", 0.5, 0, 0.25], ["Al", "8g", 0, 0.2624, 0.25], ["Al", "8j", 0.128, 0.8718, 0]], "relaxed_in": "r²SCAN", "starting_structure": "a calculated one from the Alexandria database"}, "values": {"plasma_frequency_eV": 3.62, "rms_fermi_velocity_1e5_m_per_s": 7.01, "resistivity_times_mean_free_path_1e-16_ohm_m2": 28.0, "lowest_plasma_frequency_eV": 2.22, "highest_plasma_frequency_eV": 4.32, "resistivity_times_mean_free_path_along_best_axis_1e-16_ohm_m2": 20.5, "resistivity_times_mean_free_path_along_worst_axis_1e-16_ohm_m2": 68.1}, "ground_state": {"method": "r²SCAN", "program": "dft", "energy_above_hull_meV_per_atom": 12, "magnetic_order": "none"}, "notes_on_the_results": {"notes": ["The plasma frequency is 4.32 eV along c, 3.98 along b and 2.22 along a, with a root mean square of 3.62. On their own k-mesh, these sums have 0.22 states per eV and atom at the Fermi level.", "The resistivity times λ is 20.5 × 10⁻¹⁶ Ω m² along c, 22.9 along b and 68.1 along a, with a harmonic mean of 28.0."]}, "run_times": {"this_property": ["r²SCAN single point with band energies, 22 runs (20 atoms, 144 k-points): from 15 s (bands at 38 k-points) to 2.1 min (bands at 1,650 k-points) on 16 vCPUs (AMD EPYC), summing to 30 min.", "BoltzTraP2, band interpolation and Boltzmann transport, 5 runs (20 atoms, 5 bands): from 3 s (38 irreducible k-points) to 15 s (1,619 irreducible k-points) on 4 vCPUs (AMD EPYC), summing to 36 s.", "BoltzTraP2, band interpolation and Boltzmann transport, 2 runs (20 atoms, 6 bands): 92 s (4,508 irreducible k-points) and 12 min (13,200 irreducible k-points) on 32 vCPUs (AMD EPYC).", "Together these used 15 vCPU-hours."]}}